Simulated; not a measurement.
{"formula": "CsNaTiO3", "space_group": "Cmcm", "property": "point defect", "of": {"defect": "Cs on Na's site"}, "method": {"name": "HSE06 supercell at one k-point, with the atoms held where r²SCAN left them after a search in PBEsol, and corrected for its size", "program": "VASP 6.6.1, with our DFT code for the band gap and the permittivities, and pydefect 0.10.1 for the correction", "known_error": "This sort of defect wasn't checked systematically, but donors' levels deeper than 0.1 eV were 0.3 eV from measured ones on average, and anion vacancies' 0.5 eV; it binds localised holes less deeply than our study in r²SCAN, by up to 2 eV in the widest gaps."}, "notes": ["Charges from +2 to −2 were calculated, in a supercell of 72 atoms whose images lie 11.2 Å apart. There, at one mean-value k-point, away from Γ, VASP relaxed 16 defect structures with PBEsol, and then, with r²SCAN, the best at each charge that the defect held. A relaxation stops, often at its first step in the second functional, once it is predicted to gain under 4 meV more in the first or 8 meV in the second, and that gain is counted. One that runs out of steps may have up to 50 meV left. The size correction (after Kumagai and Oba) uses a static permittivity of 7.4 to 16.1 by axis.", "An electron that might trap itself beside it wasn't sought. Only the nearest neighbours are listed, so longer bonds may be left out.", "In such a compound of Ti, HSE06's gap may be too wide as well as too narrow, and the levels' depths err with it.", "The remaining notes are on the crystal's structure and ground state.", "In a wide-gap oxide of Ti, V, Nb, Ta, Mo or W, the gap in r²SCAN is typically 0 to 15% below the measured edge of absorption, by our tests."], "values": {"host_band_gap_eV": 5.16, "stable_charges": [1, 0], "transition_levels": [{"charges": "+1/0", "above_valence_band_eV": 0.59, "below_conduction_band_eV": 4.57}]}, "structure": {"cell": {"a": 6.007, "b": 11.207, "c": 5.627}, "sites": [["Cs", "4c", 0, 0.2317, 0.25], ["Na", "4c", 0, 0.9265, 0.25], ["Ti", "4c", 0, 0.5484, 0.25], ["O", "4c", 0, 0.7045, 0.25], ["O", "8e", 0.2885, 0, 0]], "relaxed_in": "r²SCAN", "starting_structure": "a calculated one from the Materials Project"}, "ground_state": {"method": "r²SCAN", "program": "our DFT code", "energy_above_hull_meV_per_atom": 0, "magnetic_order": "none"}, "notes_on_the_results": {"notes": ["VASP then ran HSE06 on two of the defect's structures and on the perfect cell, with the atoms held. Those are the states that were stable in r²SCAN or might become so, and the hybrid hasn't tested any other charge. The valence-band top is the perfect cell's highest level, moved by r²SCAN's step from its k-point to the true top, and the gap of 5.2 eV is HSE06's by our DFT code.", "As the Fermi level rises through the gap, the defect's charge goes from +1 to 0. (+1/0) lies 0.59 eV above the valence-band top and 4.57 eV below the conduction-band bottom. No negative state was found to be stable in the gap.", "Counting from the valence-band top, the study from r²SCAN's energies, in the same gap, has (+1/0) at 0.84 eV. That study's energy at a charge of +1 isn't plain r²SCAN's, whose self-interaction tends to spread a carrier. The trapped hole's energy is taken from its orbital, as calculated in the same structure without that carrier.", "At a charge of 0, it has 5 O at 2.64 to 2.72 Å, where Na had 5 O at 2.38 to 2.49 Å. At a charge of +1, with one unpaired electron and 89% of the atoms' spin on two O, it has 5 O at 2.62 to 2.76 Å, where Na had 5 O at 2.38 to 2.49 Å.", "With self-interaction taken out, the study in r²SCAN traps a hole 0.84 eV from the valence-band top, at a charge of +1. Methods can differ by half an eV or more on such a carrier, even on one structure."]}, "run_times": {"this_property": ["Our DFT code, r²SCAN single point (12 atoms, 48 k-points): 11 s on 4 vCPUs (Intel Xeon).", "Our DFT code, HSE06 single point with band energies, 2 runs (12 atoms, 36 k-points, bands at 1 k-point): 20 s each on 16 vCPUs (AMD EPYC).", "Our DFT code, r²SCAN single point with band energies (12 atoms, 90 k-points, bands at 4 k-points): 15 s on 4 vCPUs (Intel Xeon).", "Our DFT code, r²SCAN DFPT Γ-point phonons, permittivity and Born charges with their ground state (12 atoms, 48 k-points, further k-points of its own for the field's response): 19 s on 16 vCPUs (AMD EPYC).", "pydefect, finite-size charge corrections, 20 runs: 2 to 4 s each on 4 vCPUs, summing to 52 s.", "Its runs, timed or not, include those on the perfect crystal, and the semilocal search for the defect's structures."]}}